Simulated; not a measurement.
{"formula": "TiVAg", "space_group": "I4/mmm", "property": "Bader charges", "method": {"name": "r²SCAN, with Bader's analysis of the density", "program": "our DFT code", "known_error": "In our tests on over 100 crystals, our DFT code's and VASP's mean charges of an element differed by 0.01 e in the median, and by about 0.3 e at most, in perchlorates, where our DFT code's match a calculation with all the electrons."}, "notes": ["A Bader charge is not an oxidation state: in a salt it's usually smaller, and in an alloy it also counts how the atoms share the space.", "Our own script averages the atoms' charges, and gives any maximum of the density on a bond between two like atoms of a non-metal or metalloid to those atoms.", "Electrons between the atoms, as in an electride, count as an atom's unless the density has a maximum there."], "structure": {"cell": {"a": 2.969, "c": 22.757}, "sites": [["Ti", "4e", 0, 0, 0.1471], ["V", "4e", 0, 0, 0.2807], ["Ag", "4e", 0, 0, 0.4404]], "relaxed_in": "r²SCAN", "starting_structure": "a calculated one from the Alexandria database"}, "values": {"mean_charges_e": {"Ti": 0.8, "V": -0.3, "Ag": -0.5}, "mean_basin_volumes_Å3": {"Ti": 12.7, "V": 14.7, "Ag": 22.8}}, "ground_state": {"method": "r²SCAN", "program": "our DFT code", "energy_above_hull_meV_per_atom": 111, "magnetic_order": "none"}, "run_times": {"this_property": ["Our DFT code, r²SCAN single point with Bader charges (6 atoms, 1,152 k-points): 18 s on 4 vCPUs (AMD EPYC)."]}}